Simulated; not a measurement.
{"formula": "C14H16Cl2N4O4", "space_group": "C2/c", "property": "band gap", "method": {"name": "HSE06, without phonons or spin–orbit coupling, but for the values that name the coupling", "program": "dft", "known_error": ""}, "notes": ["HSE06's band edges were sought on its k-mesh, at points where the ground state's bands lie at or near their edges, and where its own levels pointed to a narrower gap. So a place that symmetry doesn't fix is usually taken from those bands, and is only rough.", "Coordinates of k are in the reciprocal axes of the conventional cell."], "structure": {"cell": {"a": 21.299, "b": 4.828, "c": 17.74, "beta": 121.92}, "sites": [["C", "8f", 0.0023, 0.0114, 0.2096], ["C", "8f", 0.0627, 0.2211, 0.6511], ["C", "8f", 0.0943, 0.4276, 0.5156], ["C", "8f", 0.1155, 0.4563, 0.9607], ["C", "8f", 0.1253, 0.4705, 0.1022], ["C", "8f", 0.1655, 0.2407, 0.9904], ["C", "8f", 0.1764, 0.255, 0.1293], ["H", "8f", 0.0301, 0.2001, 0.2088], ["H", "8f", 0.0526, 0.0012, 0.3506], ["H", "8f", 0.0542, 0.2608, 0.4919], ["H", "8f", 0.0932, 0.4678, 0.3939], ["H", "8f", 0.1293, 0.4495, 0.221], ["H", "8f", 0.183, 0.1355, 0.9505], ["H", "8f", 0.2027, 0.1648, 0.1952], ["H", "8f", 0.2333, -0.0118, 0.0982], ["O", "8f", 0.0411, 0.0466, 0.5934], ["O", "8f", 0.0448, 0.226, 0.7133], ["N", "8f", 0.1077, 0.4396, 0.6628], ["N", "8f", 0.1937, 0.1484, 0.0735], ["Cl", "8f", 0.1884, 0.2042, 0.3392]], "relaxed_in": "r²SCAN+rVV10", "starting_structure": "a measured one from the Crystallography Open Database"}, "values": {"band_gap_eV": 4.0, "gap_type": "indirect", "valence_top_at": "near k = (1, 0.2, 0)", "conduction_bottom_at": "zone-boundary point k = (0.5, 0.5, 0)", "least_direct_gap_eV": 4.06, "least_direct_gap_at": "zone-boundary point k = (0.5, 0.5, −0.5)", "band_gap_with_spin_orbit_eV": 4.0}, "ground_state": {"method": "r²SCAN+rVV10", "program": "dft", "energy_above_hull_meV_per_atom": 211, "band_gap_eV": 3.16, "magnetic_order": "none"}, "notes_on_the_results": {"notes": ["Spin–orbit coupling doesn't change the gap in r²SCAN on this structure, and so is taken not to change HSE06's.", "The remaining notes are on the crystal's structure and ground state.", "Its volume ends 5% smaller than in the measured structure from which it began. The calculation leaves out thermal and zero-point expansion."]}, "run_times": {"this_property": ["HSE06 single point with band energies (80 atoms, 12 k-points, bands at 4 k-points): 49 s on 32 vCPUs (Intel Xeon).", "r²SCAN single point, 2 runs (80 atoms): 14 s (24 k-points) and 19 s (54 k-points) on 16 vCPUs (Intel Xeon).", "r²SCAN single point with band energies, 2 runs (80 atoms, 24 k-points, bands at 38 k-points): 23 to 31 s each on 16 vCPUs (Intel Xeon).", "r²SCAN+SOC single point with band energies (80 atoms, 24 k-points, with a search for the band edges over many further k-points): 39 s on 16 vCPUs (Intel Xeon).", "Together these used 60 vCPU-minutes.", "Of these, the runs added for a study of the band edges with spin–orbit coupling (methods run: r²SCAN, r²SCAN+SOC) used 34 vCPU-minutes.", "A calculation may also rest on runs that weren't added for it."]}}